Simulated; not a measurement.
{"formula": "MgB2C2", "space_group": "Cmce", "property": "vacancy", "of": {"defect": "B vacancy", "site": ["B", "8e", 0.25, 0.0941, 0.25], "charge": 0}, "method": {"name": "r²SCAN supercell, relaxed in a fixed cell", "program": "dft", "known_error": "In 25 pure metals the vacancy's energy was 0.3 eV from the measured one on average and up to 1.1 eV off, and five vacancies other than O's in compounds with a gap were 0.2 to 1.1 eV too low; no alloy or metallic compound was checked, and of magnetic compounds only two oxides, whose O vacancies were 0.3 and 0.9 eV too high."}, "notes": ["It is in a supercell of 120 atoms that repeats every 10.3 Å.", "In the compound the chemical potential of B is at most its element's, and wherever it is lower, the vacancy costs less by as much.", "Only the neutral defect was calculated, though in a crystal with a gap a charged one may cost less.", "An element's sites are numbered in the order in which the structure lists them.", "The remaining notes are on the crystal's structure and ground state.", "The gap in r²SCAN is typically 20 to 30% too narrow, by our tests."], "structure": {"cell": {"a": 10.881, "b": 9.429, "c": 7.413}, "sites": [["Mg", "8d", 0.1523, 0, 0], ["Mg", "8f", 0, 0.221, 0.4893], ["B", "8e", 0.25, 0.0941, 0.25], ["B", "8f", 0, 0.0883, 0.2242], ["B", "16g", 0.1278, 0.1592, 0.7448], ["C", "8e", 0.25, 0.4267, 0.25], ["C", "8f", 0, 0.0795, 0.7696], ["C", "16g", 0.1245, 0.1746, 0.2238]], "relaxed_in": "r²SCAN", "starting_structure": "a calculated one from the Materials Project"}, "values": {"formation_energy_with_its_atom_put_in_its_element_eV": 4.67, "the_same_with_no_atom_moved_eV": 5.97, "element_as": "α-rhombohedral B (space group R-3m)", "change_of_net_moment_muB": 1.0}, "ground_state": {"method": "r²SCAN", "program": "dft", "energy_above_hull_meV_per_atom": 0, "magnetic_order": "none"}, "notes_on_the_results": {"notes": ["Of the sites that DFT relaxed, the cheapest is B1.", "Relaxing moves the nearest atoms: 3 C by 0.09 to 0.30 Å outwards. The distances that shorten by 0.4 Å or more, to under 3.6 Å, are 1 Mg–Mg from 4.27 to 2.90 Å, 2 C–Mg from 3.58 to 2.34 Å, 2 Mg–Mg from 4.32 to 3.26 Å, 2 B–Mg from 3.36 to 2.74 Å, 2 B–Mg from 3.70 to 3.15 Å, 4 B–Mg from 4.41 to 3.20 Å and 4 more, which may include new bonds. Further out, 2 Mg move by 1.3 Å.", "The crystal's gap in r²SCAN is 1.30 eV, and the vacancy leaves 3.0 empty states in it, about 0.8 eV above the valence band (from 0.5 to 1.1 eV in this cell).", "A learned potential (PET-OMat) gave DFT its first guesses, and found no other low minimum by pushing the atoms around this vacancy. From the undistorted crystal, DFT reached the same energy. Also relaxed: B2, 0.13 eV higher (its largest move is Mg's 0.85 Å and its shortest new contact is C–Mg at 2.55 Å); B3, 0.24 eV higher (its largest move is Mg's 1.39 Å and its shortest new contact is C–Mg at 2.29 Å)."]}, "run_times": {"this_property": ["The learned potential PET-OMat, relaxations of a supercell with a vacancy (119 atoms, 3 defect positions): 3.0 min on 16 vCPUs (AMD EPYC).", "r²SCAN relaxation in a fixed cell, 13 runs (9 k-points): from 31 s (120 atoms, 4 steps) to 90 s (119 atoms, 14 steps) on 16 vCPUs (AMD EPYC), summing to 13 min.", "r²SCAN single point, 17 runs (119 atoms, spin-polarised): from 32 s (9 k-points) to 84 s (18 k-points) on 16 vCPUs (AMD EPYC), summing to 15 min.", "r²SCAN single point, 2 runs (40 atoms): 15 s (27 k-points) and 19 s (54 k-points) on 4 vCPUs (AMD EPYC).", "Together these used 8.2 vCPU-hours.", "Its runs, timed or not, include those on the perfect crystal, but not any shared ones behind its element's energy."]}}